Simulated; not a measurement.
{"formula": "Cd2OS", "space_group": "Cmc2_1", "property": "Raman spectrum", "method": {"name": "harmonic modes at Γ, from force constants, Born charges and Raman tensors by perturbation theory in r²SCAN, with Placzek's formula for a powder's areas at 532 nm and 300 K, off resonance", "program": "The DFT code, with our own scripts for the modes, their symmetries and their areas", "known_error": "In our tests on 40 insulators, half of 110 measured Raman lines were met within 1.4%, and nine in ten within 7%."}, "notes": ["Strongest means of largest area. Widths aren't calculated, and a narrow line may stand taller.", "Only a few kinds of bond are examined in naming a mode's motion, so it may also stretch others.", "Stability away from Γ wasn't calculated.", "The remaining notes are on the crystal's structure and ground state.", "The gap of an oxide of Zn, Cd, In or tetravalent Sn in r²SCAN is often half the real one."], "caution": "Some of these results are doubtful; see the notes after them.", "structure": {"cell": {"a": 3.66, "b": 13.643, "c": 6.087}, "sites": [["Cd", "4a", 0, 0.0644, 0], ["Cd", "4a", 0, 0.3306, 0.0594], ["O", "4a", 0, 0.0795, 0.6419], ["S", "4a", 0, 0.3188, 0.6351]], "relaxed_in": "r²SCAN", "starting_structure": "a calculated one from the Open Quantum Materials Database"}, "values": {"lines_allowed_by_symmetry": 21, "strongest_line_cm-1": null, "strongest_line_percent_of_area": null, "strongest_line_efficiency_1e-9_per_cm_per_sr": null, "total_efficiency_1e-9_per_cm_per_sr": null, "lines": [{"frequency_cm-1": 46, "symmetry": "A1", "area_percent_of_strongest": null, "kinetic_energy_and_motion": "Cd 90%"}, {"frequency_cm-1": 50, "symmetry": "A2", "area_percent_of_strongest": null, "kinetic_energy_and_motion": "Cd 89%"}, {"frequency_cm-1": 55, "symmetry": "A2", "area_percent_of_strongest": null, "kinetic_energy_and_motion": "Cd 87%"}, {"frequency_cm-1": 72, "symmetry": "B2", "area_percent_of_strongest": null, "kinetic_energy_and_motion": "Cd 91%"}, {"frequency_cm-1": 76, "symmetry": "B1", "area_percent_of_strongest": null, "kinetic_energy_and_motion": "Cd 91%"}, {"frequency_cm-1": 95, "symmetry": "A1", "area_percent_of_strongest": null, "kinetic_energy_and_motion": "Cd 93%"}, {"frequency_cm-1": 128, "symmetry": "B2", "area_percent_of_strongest": null, "kinetic_energy_and_motion": "Cd 96%"}, {"frequency_cm-1": 144, "symmetry": "A1", "area_percent_of_strongest": null, "kinetic_energy_and_motion": "Cd 91%"}, {"frequency_cm-1": 165, "symmetry": "B2", "area_percent_of_strongest": null, "kinetic_energy_and_motion": "Cd 94%"}, {"frequency_cm-1": 190, "symmetry": "B1", "area_percent_of_strongest": null, "kinetic_energy_and_motion": "S 84%, Cd 16%"}, {"frequency_cm-1": 198, "symmetry": "A1", "area_percent_of_strongest": null, "kinetic_energy_and_motion": "S 82%, Cd 17%"}, {"frequency_cm-1": 200, "symmetry": "A2", "area_percent_of_strongest": null, "kinetic_energy_and_motion": "S 84%"}, {"frequency_cm-1": 211, "symmetry": "B2", "area_percent_of_strongest": null, "kinetic_energy_and_motion": "S 83%, Cd 15%"}, {"frequency_cm-1": 252, "symmetry": "A1", "area_percent_of_strongest": null, "kinetic_energy_and_motion": "S 78%, Cd 18%"}, {"frequency_cm-1": 257, "symmetry": "B2", "area_percent_of_strongest": null, "kinetic_energy_and_motion": "S 87%"}, {"frequency_cm-1": 296, "symmetry": "A2", "area_percent_of_strongest": null, "kinetic_energy_and_motion": "O 84%; stretches Cd–O"}, {"frequency_cm-1": 301, "symmetry": "B1", "area_percent_of_strongest": null, "kinetic_energy_and_motion": "O 89%; stretches Cd–O"}, {"frequency_cm-1": 386, "symmetry": "A1", "area_percent_of_strongest": null, "kinetic_energy_and_motion": "O 88%; stretches Cd–O"}, {"frequency_cm-1": 412, "symmetry": "B2", "area_percent_of_strongest": null, "kinetic_energy_and_motion": "O 89%; stretches Cd–O"}, {"frequency_cm-1": 465, "symmetry": "A1", "area_percent_of_strongest": null, "kinetic_energy_and_motion": "O 92%; stretches Cd–O"}, {"frequency_cm-1": 466, "symmetry": "B2", "area_percent_of_strongest": null, "kinetic_energy_and_motion": "O 93%; stretches Cd–O"}], "optical_modes_by_where_symmetry_allows_them": {"Raman": "4A2", "Raman and infrared": "7A1 + 3B1 + 7B2"}, "mean_electronic_permittivity": 6.38}, "ground_state": {"method": "r²SCAN", "program": "dft", "energy_above_hull_meV_per_atom": 94, "magnetic_order": "none"}, "notes_on_the_results": {"notes": ["In r²SCAN the least direct gap is only 0.59 eV, under our limit of 0.7 eV, below which a response of third order depends strongly on the gap, and may not be converged. So the lines' areas are unsettled, and nothing that rests on them counts as a value.", "Its lines under 50 cm⁻¹ aren't counted among the strongest, in the shares or in the efficiencies. They lie close to the laser's own line, and their areas go nearly as the inverse square of an unsure frequency. As calculated, and in percent of the strongest line above 50 cm⁻¹, the area is 12 at 46 cm⁻¹.", "By the unsettled areas, the line of largest area above 50 cm⁻¹, at 144 cm⁻¹ and of symmetry A1, has an efficiency of 992 × 10⁻⁹ per cm and steradian, and 46% of the area of all the transverse lines above 50 cm⁻¹. Together, they have 2160 × 10⁻⁹ per cm and steradian.", "In the vibration at 144 cm⁻¹, with the largest move of an atom taken as 0.1 Å, the first-order changes of length include +0.03 to +0.07 Å for Cd–O (2.14 to 2.26 Å long, and changing most at 2.26) and −0.12 to −0.01 Å for Cd–S (2.56 to 2.78 Å long, and changing most at 2.78).", "For the three strongest lines above 50 cm⁻¹ by the unsettled areas, the sites with at least 15% of the kinetic energy are: Cd2 (57%) and Cd1 (34%) in the A1 line at 144 cm⁻¹; S (78%) and Cd1 (17%) in the A1 line at 252 cm⁻¹; Cd1 (70%) and Cd2 (16%) in the A2 line at 55 cm⁻¹. An element's sites are numbered in the structure's order.", "With a least direct gap of only 0.59 eV in r²SCAN, the Raman strengths are rough, and in our test a gap of 1.2 eV gave ZnO the wrong strongest line. They grow fast as a gap narrows, so any error in the gap shows in them, and a laser of 2.33 eV that is near the real gap, or above it, gives other strengths, by resonance.", "Polar modes are given at their transverse frequencies, with only the Raman area that is scattered within about 15 cm⁻¹ of those. Their longitudinal and oblique waves scatter at other frequencies, up to 512 cm⁻¹, and are left out of the lines, the total and the shares.", "The remaining notes are on the crystal's structure and ground state.", "Another structure of this formula, one from Alexandria in space group I-42d, lies 22 meV per atom below the crystal."]}, "run_times": {"this_property": ["r²SCAN DFPT Γ-point phonons, permittivity and Born charges with their ground state (8 atoms, 240 k-points, further k-points of its own for the field's response): 2.1 min on 16 vCPUs (Intel Xeon).", "r²SCAN DFPT Raman tensors and χ⁽²⁾ with their ground state (8 atoms, 196 k-points, 847-point k-mesh for the density and further k-points of its own for the field's response): 7.7 min on 16 vCPUs (Intel Xeon).", "Together these used 2.6 vCPU-hours."]}}